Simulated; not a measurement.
{"formula": "Sc4RhZn3", "space_group": "Pmmm", "property": "Bader charges", "method": {"name": "r²SCAN, with Bader's analysis of the density", "program": "our DFT code", "known_error": "In our tests on over 100 crystals, our DFT code's and VASP's mean charges of an element differed by 0.01 e in the median, and by about 0.3 e at most, in perchlorates, where our DFT code's match a calculation with all the electrons."}, "notes": ["Sites are numbered by element in the order of the structure's list, and are given only where an element's atoms differ by 0.05 e or more.", "A Bader charge is not an oxidation state: in a salt it's usually smaller, and in an alloy it also counts how the atoms share the space.", "Our own script averages the atoms' charges, and gives any maximum of the density on a bond between two like atoms of a non-metal or metalloid to those atoms.", "Electrons between the atoms, as in an electride, count as an atom's unless the density has a maximum there."], "values": {"mean_charges_e": {"Sc": 1.48, "Rh": -2.0, "Zn": -1.31}, "charges_of_unlike_sites_e": {"Sc1": 1.52, "Sc2": 1.44, "Sc3": 1.49, "Zn1": -1.36, "Zn2": -1.29}, "mean_basin_volumes_Å3": {"Sc": 11.7, "Rh": 26.8, "Zn": 23.4}}, "structure": {"cell": {"a": 3.308, "b": 4.672, "c": 9.298}, "sites": [["Sc", "1a", 0, 0, 0], ["Sc", "1c", 0, 0, 0.5], ["Sc", "2r", 0, 0.5, 0.2389], ["Rh", "1f", 0.5, 0.5, 0], ["Zn", "1h", 0.5, 0.5, 0.5], ["Zn", "2s", 0.5, 0, 0.2518]], "relaxed_in": "r²SCAN", "starting_structure": "a calculated one from the Alexandria database"}, "ground_state": {"method": "r²SCAN", "program": "our DFT code", "energy_above_hull_meV_per_atom": 10, "magnetic_order": "none"}, "run_times": {"this_property": ["Our DFT code, r²SCAN single point with Bader charges (8 atoms, 616 k-points): 28 s on 4 vCPUs (AMD EPYC)."]}}